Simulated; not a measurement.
{"formula": "Ba3Cu3Sc4O12", "space_group": "I4/mcm", "property": "surface energy and band edges", "of": {"face": "(1 0 1)", "terminations": ["O (out of CuO3), with BaScO (out of BaSc2O2) at 0.81 Å, CuO2 (out of CuO3) at 1.58 Å and O at 1.84 Å beneath it as cut", "O (out of CuO3), with ScO (out of BaSc2O2) at 0.82 Å, CuO2 (out of CuO3) at 1.59 Å, O at 1.84 Å, Ba at 2.32 Å, O at 2.41 Å, CuSc2 at 2.50 Å, O at 2.60 Å, Ba at 2.69 Å, O at 3.16 Å, CuO3 at 3.42 Å and BaSc2O2 at 4.22 Å beneath it as cut"]}, "method": {"name": "r²SCAN on a slab", "program": "dft"}, "notes": ["The cut isn't flat, but goes round some atoms.", "The slab's two sides differ, so its energy and stress are their means, and any pair of numbers is in the order of the terminations.", "The slab is bare and stoichiometric. A learned potential (PET-OMat) chose its cut.", "The remaining notes are on the crystal's structure and ground state.", "r²SCAN can choose the wrong magnetic order, or give one to a crystal that really has none."], "caution": "Some of these results are doubtful; see the notes after them.", "values": {"mean_surface_energy_J_per_m2": null, "ionisation_energy_eV": null, "electron_affinity_eV": null}, "structure": {"cell": {"a": 11.912, "c": 8.38}, "sites": [["Ba", "4c", 0, 0, 0], ["Ba", "8h", 0.223, 0.723, 0], ["Cu", "4b", 0, 0.5, 0.25], ["Cu", "8h", 0.3957, 0.8957, 0], ["Sc", "16j", 0.2416, 0, 0.25], ["O", "16i", 0.1277, 0.1277, 0.25], ["O", "16k", 0.0018, 0.264, 0], ["O", "16l", 0.1155, 0.6155, 0.2695]], "relaxed_in": "r²SCAN", "starting_structure": "a calculated one from the Materials Project", "slab": {"atoms": 132, "thickness_A": 20.6, "surface_cell": {"a": 9.41, "b": 9.41, "gamma": 78.6}}}, "ground_state": {"method": "r²SCAN", "program": "dft", "energy_above_hull_meV_per_atom": 0, "magnetic_order": "ferromagnetic", "kind_of_order_is_decided_in_this_method": false}, "notes_on_the_results": {"notes": ["As cut, the slab has an electric field inside, from a polar cut or from charge that passes between its sides, and it wasn't relaxed. Another termination of this face needn't have one. Such a field tilts a slab's levels, and makes its energy depend on its thickness. So its figures are unreliable, and none is given as a value.", "The cut breaks 18.4 Ba–O (2.68 to 3.14 Å), 9.2 Sc–O (2.11 to 2.19 Å) and 2.3 Cu–O (1.95 Å) bonds per nm², besides 2.3 Cu–Cu (2.73 Å) contacts, for the two new faces together.", "The remaining notes are on the crystal's structure and ground state.", "The magnetic order is undecided, since the lowest states are too close to rank with confidence.", "The gap depends on the order: in r²SCAN and on the same k-points, another state, with opposed spins and no net moment, has a gap that is 0.18 eV wider.", "Without a U, the gap in r²SCAN of a compound with moments on an open d shell can be several times too narrow."], "on_the_method": {"known_error": "None applies, since it gives no value."}}, "run_times": {"this_property": ["The learned potential PET-OMat, first guess at the structure, which DFT may not use (44 atoms): 12 s on 4 vCPUs (AMD EPYC).", "The learned potential PET-OMat, screening and relaxations of candidate slabs, 6 runs: from 8 s (at most 96 atoms) to 7.9 min (at most 200 atoms, 9 faces) on 16 vCPUs (AMD EPYC), summing to 16 min.", "r²SCAN single point, 28 runs (spin-polarised): from 13 s (44 atoms, 3×3×3 k-mesh) to 24 min (132 atoms, 35 k-points, cell with vacuum) on 16 vCPUs, summing to 3.2 h.", "r²SCAN single point, 3 runs (spin-polarised): from 8.7 min (44 atoms, 400 k-points) to 36 min (132 atoms, 36 k-points, cell with vacuum) on 32 vCPUs (Intel Xeon), summing to 75 min.", "r²SCAN relaxation in a fixed cell, 7 runs (spin-polarised, cell with vacuum): from 2.5 min (88 atoms, 4 k-points, 6 steps) to 38 min (132 atoms, 9 k-points, 9 steps) on 16 vCPUs (Intel Xeon), summing to 89 min.", "r²SCAN single point with band energies, 4 runs (spin-polarised): from 23 s (44 atoms, 3×3×3 k-mesh, bands at 1 k-point) to 20 min (132 atoms, 12 k-points, bands at 17 k-points, cell with vacuum) on 16 vCPUs (Intel Xeon), summing to 55 min.", "HSE06 single point with band energies (44 atoms, 3×3×3 k-mesh, bands at 1 k-point, spin-polarised): 46 s on 32 vCPUs (AMD EPYC).", "HSE06 single point, 3 runs (88 atoms, spin-polarised, cell with vacuum): from 10 min (4 k-points) to 27 min (6 k-points) on 16 vCPUs, summing to 56 min.", "Together these used 149 vCPU-hours.", "These runs were for 7 cuts of its faces together."]}}